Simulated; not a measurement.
{"formula": "PbO2", "space_group": "P4_2/mnm", "property": "relaxed structure and ground state", "method": {"name": "r²SCAN0", "program": "dft", "in_general": "The crystal is relaxed with density functional theory in a plane-wave PAW code, using r²SCAN0, a hybrid of r²SCAN with a quarter of exact exchange, with spin. DFT starts from a learned potential's guess (PET-MAD or PET-OMat) where that lies near the starting structure, and from the starting structure too where the guess goes far. A few collinear magnetic orders are tried wherever a moment survives, and the relaxation keeps the starting symmetry unless such an order lowers it. All this is at 0 K, for perfectly ordered crystals, without zero-point energy, spin–orbit coupling, a Hubbard U or long-range dispersion forces. Here r²SCAN relaxes each crystal first and searches its magnetic orders. r²SCAN0 then relaxes it again on a coarser k-mesh, and its energy is corrected to the usual mesh by the change that r²SCAN shows between the two. In HSE06, where we tested it, that leaves an error of about 2 meV per atom in an insulator, and up to 20 in a metal. Where both functionals give a crystal no moments and a gap of over 0.15 eV, and r²SCAN shows that the coarser mesh displaces its structure, that is corrected in the same way."}, "values": {"volume_Å3_per_atom": 13.53, "density_g_per_cm3": 9.78, "formation_energy_eV_per_atom": -0.888, "band_gap_eV": 1.19, "least_direct_gap_eV": 1.43, "magnetic_order": "none"}, "structure": {"cell": {"a": 4.926, "c": 3.346}, "sites": [["Pb", "2a", 0, 0, 0], ["O", "4f", 0.3071, 0.3071, 0]], "relaxed_in": "r²SCAN0", "starting_structure": "a measured one from the Crystallography Open Database", "before_relaxation": {"space_group": "P4_2/mnm", "cell": {"a": 4.958, "c": 3.388}, "sites": [["Pb", "2a", 0, 0, 0], ["O", "4f", 0.3072, 0.3072, 0]]}}, "measured": ["Measured at an unlisted temperature: a = 4.958 Å and c = 3.388 Å (Bolzan et al., Acta Crystallographica B, 1997; COD 9014175). The relaxed volume is 2.5% smaller. In the measured cell, the relaxed fractional coordinates put every atom within 0.01 Å of its measured place."], "notes_on_the_results": {"notes": ["Relaxed PbO₂: space group P4_2/mnm, 6 atoms in the primitive cell, 13.53 Å³ per atom, 9.78 g/cm³", "Neighbours: Pb has 6 O (2 at 2.14 and 4 at 2.15 Å) [PbO₆ octahedron, angles 78 to 102°]. O has 3 Pb (1 at 2.14 and 2 at 2.15 Å). The shortest Pb–Pb distance is 3.35 Å.", "Formation energy: −0.888 eV per atom, from fcc Pb (space group Fm-3m) and O₂ molecules.", "Magnetism: no moments.", "r²SCAN0 began from r²SCAN's result, and ran on a coarser k-mesh. r²SCAN makes this crystal a metal, unlike r²SCAN0, so it can't correct the energy for that mesh, which may leave it off by up to about 20 meV per atom.", "r²SCAN had relaxed the crystal to 14.10 Å³ per atom.", "Band gap (r²SCAN0): 1.19 eV, indirect, from R to Γ. The least direct gap is 1.43 eV, at Γ. On this structure r²SCAN has no gap."]}, "run_times": {"this_calculation": ["r²SCAN single point, 7 runs (6 atoms): from 4 s (432 k-points) to 10 s (980 k-points) on 4 vCPUs, summing to 41 s.", "r²SCAN relaxation (6 atoms, 192 k-points, 6 steps): 8 s on 4 vCPUs (Intel Xeon Platinum 8375C).", "r²SCAN0 relaxation (6 atoms, 128 k-points, 6 steps): 31 s on 16 vCPUs (AMD EPYC).", "r²SCAN single point with band energies, 3 runs (6 atoms, 512 k-points): from 8 s (bands at 30 k-points) to 12 s (bands at 251 k-points) on 4 vCPUs (Intel Xeon), summing to 28 s.", "r²SCAN single point with band energies (6 atoms, 512 k-points, bands at 812 k-points): 8 s on 16 vCPUs (AMD EPYC).", "r²SCAN0 single point (6 atoms, 250 k-points): 8 s on 16 vCPUs (AMD EPYC).", "r²SCAN0 single point with band energies (6 atoms, 250 k-points, bands at 7 k-points): 16 s on 16 vCPUs (Intel Xeon).", "Together these used 22 vCPU-minutes."]}}